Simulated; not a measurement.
{"formula": "Rb3KTe2", "space_group": "P-4m2", "property": "band gap", "method": {"name": "HSE06, without phonons or spin–orbit coupling, but for the values that name the coupling", "program": "dft", "known_error": "In our tests on 150 semiconductors to which it gave 1 to 4 eV, HSE06 missed the measured gap by 0.3 eV on average, and was up to about 1 eV too narrow in ionic ones."}, "notes": ["The change that spin–orbit coupling makes to the gap is from HSE06 made self-consistent with it.", "In our tests on 16 gaps under 4 eV, HSE06 with the coupling was 0.2 eV narrower than measured on average, and it can be 1 eV narrower in an ionic crystal."], "structure": {"cell": {"a": 5.936, "c": 8.392}, "sites": [["Rb", "1a", 0, 0, 0], ["Rb", "1b", 0.5, 0.5, 0], ["Rb", "1c", 0.5, 0.5, 0.5], ["K", "1d", 0, 0, 0.5], ["Te", "2g", 0, 0.5, 0.2558]], "relaxed_in": "r²SCAN+rVV10", "starting_structure": "a calculated one from the Open Quantum Materials Database"}, "values": {"band_gap_eV": 2.72, "gap_type": "indirect", "valence_top_at": "M", "conduction_bottom_at": "Γ", "least_direct_gap_eV": 2.77, "least_direct_gap_at": "Γ", "band_gap_with_spin_orbit_eV": 2.54, "gap_type_with_spin_orbit": "indirect, but nearly direct", "least_direct_gap_with_spin_orbit_eV": 2.57}, "ground_state": {"method": "r²SCAN+rVV10", "program": "dft", "energy_above_hull_meV_per_atom": 23, "band_gap_eV": 2.23, "band_gap_with_spin_orbit_eV": 2.07, "magnetic_order": "none"}, "run_times": {"this_property": ["HSE06 single point (6 atoms, 32 k-points): 12 s on 16 vCPUs (Intel Xeon).", "HSE06 single point with band energies (6 atoms, 18 k-points, bands at 1 k-point): 11 s on 16 vCPUs (Intel Xeon).", "HSE06+SOC single point with band energies (6 atoms, 18 k-points, bands at 1 k-point): 44 s on 16 vCPUs (Intel Xeon).", "Together these used 18 vCPU-minutes."]}}